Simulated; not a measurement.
{"formula": "Ca5AuZn2", "space_group": "I4/mcm", "property": "Bader charges", "method": {"name": "r²SCAN, with Bader's analysis of the density", "program": "our DFT code", "known_error": "In our tests on over 100 crystals, our DFT code's and VASP's mean charges of an element differed by 0.01 e in the median, and by about 0.3 e at most, in perchlorates, where our DFT code's match a calculation with all the electrons."}, "notes": ["Sites are numbered by element in the order of the structure's list, and are given only where an element's atoms differ by 0.05 e or more.", "A Bader charge is not an oxidation state: in a salt it's usually smaller, and in an alloy it also counts how the atoms share the space.", "Our own script averages the atoms' charges, and gives any maximum of the density on a bond between two like atoms of a non-metal or metalloid to those atoms.", "Electrons between the atoms, as in an electride, count as an atom's unless the density has a maximum there.", "The values leave out spin–orbit coupling."], "structure": {"cell": {"a": 7.557, "c": 15.951}, "sites": [["Ca", "4c", 0, 0, 0], ["Ca", "16l", 0.1761, 0.6761, 0.1499], ["Au", "4a", 0, 0, 0.25], ["Zn", "8h", 0.3863, 0.8863, 0]], "relaxed_in": "r²SCAN", "starting_structure": "a calculated one from the Alexandria database"}, "values": {"mean_charges_e": {"Ca": 1.25, "Au": -2.92, "Zn": -1.66}, "charges_of_unlike_sites_e": {"Ca1": 1.19, "Ca2": 1.26}, "mean_basin_volumes_Å3": {"Ca": 17.8, "Au": 60.5, "Zn": 39.2}}, "ground_state": {"method": "r²SCAN", "program": "our DFT code", "energy_above_hull_meV_per_atom": 14, "magnetic_order": "none"}, "run_times": {"this_property": ["Our DFT code, r²SCAN single point with Bader charges (16 atoms, 200 k-points): 40 s on 4 vCPUs (AMD EPYC)."]}}